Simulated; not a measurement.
{"formula": "Ba2AgCo3F12", "space_group": "C2/m", "property": "band gap and magnetic moments under pressure", "method": {"name": "r²SCAN+U (U = 2.3 eV on Co), from cells of slightly less and more volume with the shape and atoms relaxed, at 0 K", "program": "dft", "known_error": "In our tests of r²SCAN on nine mostly stiff crystals without moments, the gap's dE/d ln V was on average 1.0 eV from the measured one and its dE/dP 7 meV per GPa, though a soft crystal's error per GPa can be many times that, and those tests say nothing of a magnet's slopes."}, "notes": ["The remaining notes are on the crystal's structure and ground state.", "In our tests on five chlorides and bromides, the gap in r²SCAN with a U was up to 1.5 eV too narrow. We have tested no fluoride, whose gap may be several eV too narrow.", "r²SCAN+U can choose the wrong magnetic order, or give one to a crystal that really has none.", "With a U, an order of the d orbitals can distort a crystal far more than it really does."], "caution": "Some of these results are doubtful; see the notes after them.", "values": {"gap_slope_with_pressure_meV_per_GPa": null, "gap_slope_with_log_volume_eV": null, "least_direct_gap_slope_with_log_volume_eV": 5.85, "log_moment_slope_with_log_volume": 0.0, "hydrostatic_bulk_modulus_GPa": 52.3}, "structure": {"cell": {"a": 12.172, "b": 7.33, "c": 6.726, "beta": 122.23}, "sites": [["Ag", "2a", 0, 0, 0], ["Ba", "4i", 0.3675, 0, 0.1563], ["Co", "2c", 0, 0, 0.5], ["Co", "4f", 0.25, 0.25, 0.5], ["F", "4i", 0.1578, 0, 0.7674], ["F", "4i", 0.3325, 0, 0.5492], ["F", "8j", 0.0534, 0.1959, 0.3715], ["F", "8j", 0.1883, 0.2183, 0.1546]], "relaxed_in": "r²SCAN+U (U = 2.3 eV on Co)", "starting_structure": "a calculated one from the Alexandria database"}, "ground_state": {"method": "r²SCAN+U", "program": "dft", "energy_above_hull_meV_per_atom": 51, "band_gap_eV": 0.89, "magnetic_order": "ferrimagnetic", "kind_of_order_is_decided_in_this_method": false}, "notes_on_the_results": {"notes": ["With 2% less and more volume (steps of 0.02 in ln V), and the shape and atoms relaxed, in the same magnetic order, the pressure changes by +1.14 and −0.95 GPa, which is a bulk modulus of 52.3 GPa. Each 1% of volume changes a by 0.48%, b by 0.14% and c by 0.41%, and the angles too.", "The r²SCAN+U gap changes by −97 meV when squeezed and by +88 meV when stretched. Those make no single slope, as the top of the valence bands moves to another k-point when squeezed. The squeezed side alone gives a dE/d ln V of 4.87 eV and the stretched side 4.40, and neither counts as a result.", "The least direct gap changes by −116 meV when squeezed and by +118 meV when stretched, so its dE/d ln V is 5.85 eV and its dE/dP is −112.0 meV per GPa.", "The integral of the spin density's size, which is 0.55 μB per atom, changes by −0.01% when squeezed and by −0.01% when stretched, so d ln m/d ln V is 0.00. The net moment doesn't change.", "The remaining notes are on the crystal's structure and ground state.", "The crystal's relaxation moved far from the starting structure.", "The crystal's relaxation began in space group R-3m with 18 atoms in the primitive cell, and didn't keep that symmetry.", "The magnetic order is undecided, since the lowest states are too close to rank with confidence."]}, "run_times": {"this_property": ["r²SCAN+U relaxation in a fixed cell, 9 runs (18 atoms, 144 k-points, spin-polarised): from 48 s (2 steps) to 2.2 min (6 steps) on 16 vCPUs, summing to 12 min.", "r²SCAN+U single point with band energies, 3 runs (18 atoms, 144 k-points, spin-polarised): from 20 s to 50 s (both of those: bands at 52 k-points) on 16 vCPUs, summing to 1.9 min.", "Together these used 3.8 vCPU-hours."]}}